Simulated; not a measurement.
{"material": "amorphous Sn₄₇In₃₂Al₂₁ oxide", "family": "amorphous oxide semiconductors", "design": {"base": "Sn", "second": "In", "second_percent": 32, "third": "Al", "third_percent": 21, "fourth": null, "fourth_percent": 0}, "nominal_atomic_percent": {"Al": 7.68, "In": 11.7, "O": 63.44, "Sn": 17.18}, "method": "One cell of this glass, which learned potentials quenched from the melt and DFT then relaxed. One cell's values scatter about the glass's. Springs kept the hot anions from pairing. So fast a quench leaves more disorder than a real glass has, and the composition may really crystallise or unmix. VASP then calculated the cells in r²SCAN+rVV10 at one k-point, without spin. A cell counts as relaxed if no force is over 0.15 eV/Å. A learned potential proposes how the ions follow a strain or a field, and directions in which it slides are pinned. That can leave one cell's modulus a fifth too high. The moduli are Voigt's averages, an upper bound. Neighbours are counted within 1.32 times the cation's usual distance to its three nearest anions, and their means are over the cations. The mean bond length averages each kind of bond's median. The formation energy is from the elements' crystals and molecules, whose runs had their own cutoff and k-meshes, with no correction. The electrons' responses are plain r²SCAN's. The spectrum is of independent electrons on a finer mesh, with the empty bands raised by HSE06's shift. Tauc's line is fitted where α is 30,000 to 200,000 per cm, and no gap is given where it ends well below the cells' lowest transitions. The index is at 633 nm, from ε∞ in a finite field, with that spectrum's dispersion.", "check_against_measurements": {"summary": "Against measurements on dense films and bulk glasses of oxides and oxynitrides, this method's mean error, and its root-mean-square error in a change, were: density 1% low and 5% (45 cases); Young's modulus 18% low and 21% (29 cases); index 1% high and 3% (34 cases); dielectric constant κ 3% low and 37% (76 cases); Tauc gap 13% low and 23% (31 cases, and 1 with no value). Over amorphous materials of all sorts, they were 1% high and 2% for 50 bond lengths, and 1% high and 13% for 53 coordination numbers. No formation energy or thermal conductivity was compared.", "properties": {"density": {"bar": "met", "least_change_taken_as_resolved": "12%"}, "Young's modulus": {"bar": "missed, with an error in a change of 21% (23% among films), against a bar of 11% and 64% for predicting no change", "least_change_taken_as_resolved": "26%"}, "refractive index": {"bar": "missed, with an error in a change of 4.1% among films, against a bar of 3.5% and 19% for predicting no change", "least_change_taken_as_resolved": "7%"}, "dielectric constant κ": {"bar": "missed, with an error in a change of 37% (45% among films), against a bar of 15% and 90% for predicting no change", "least_change_taken_as_resolved": "57%"}, "mean bond length": {"bar": "missed, with an error in a change of 2.7% among films, against a bar of 2% and 22% for predicting no change", "least_change_taken_as_resolved": "4%"}, "mean coordination number": {"bar": "missed, with an error in a change of 13% (15% among films), against a bar of 10% and 69% for predicting no change", "least_change_taken_as_resolved": "17%"}}}, "atoms_in_the_cell": {"Al": 7, "In": 11, "O": 61, "Sn": 17}, "density_g_per_cm3": 6.104, "youngs_modulus_gpa": 146.268, "mean_coordination": 5.6, "mean_bond_length_angstrom": 2.056, "formation_energy_ev_per_atom": -2.031, "bulk_modulus_gpa": 133.528, "shear_modulus_gpa": 55.512, "failures": [], "structure_from_the_learned_potential": {"cubic_cell_side_angstrom": 10.673, "positions_angstrom": {"Al": [[1.455, 4.358, 6.057], [6.531, 4.044, 3.598], [7.821, 9.789, 1.917], [3.096, 6.429, 0.038], [4.191, 5.72, 5.047], [0.692, 3.4, 8.926], [6.553, 2.9, 6.511]], "In": [[6.139, 8.509, 4.39], [0.21, 8.468, 0.22], [10.456, 1.434, 1.678], [5.612, 0.833, 3.871], [3.143, 1.592, 7.111], [0.611, 6.248, 4.07], [8.539, 2.7, 9.638], [0.038, 9.303, 3.508], [8.482, 6.774, 2.387], [6.092, 5.31, 0.46], [6.249, 7.117, 7.645]], "O": [[1.62, 7.946, 3.693], [2.383, 2.796, 5.565], [9.685, 3.174, 0.892], [1.825, 10.477, 4.344], [3.719, 1.489, 3.159], [10.21, 5.484, 2.518], [1.009, 10.054, 1.546], [1.142, 2.599, 3.257], [9.802, 4.475, 9.374], [0.433, 7.155, 6.207], [2.26, 5.399, 7.316], [9.361, 8.759, 1.915], [4.393, 7.307, 4.41], [6.825, 3.436, 0.036], [6.893, 5.939, 9.264], [4.899, 3.081, 7.113], [3.787, 9.631, 0.02], [7.339, 3.971, 5.206], [9.389, 7.329, 4.191], [7.508, 10.152, 3.926], [10.66, 4.562, 5.06], [7.873, 3.199, 7.641], [8.298, 8.072, 8.129], [0.354, 3.643, 7.253], [3.186, 7.294, 9.116], [1.512, 9.409, 8.783], [4.469, 1.683, 0.502], [4.877, 5.793, 6.737], [6.758, 8.146, 2.461], [7.112, 9.038, 0.229], [2.496, 5.16, 4.684], [9.811, 9.542, 5.635], [3.021, 8.486, 6.725], [3.301, 4.285, 1.758], [7.134, 7.577, 5.84], [0.105, 7.12, 9.058], [8.654, 0.144, 7.548], [4.842, 4.283, 4.21], [1.829, 1.645, 0.721], [9.62, 2.056, 5.654], [9.145, 6.468, 0.348], [6.01, 10.593, 1.892], [4.662, 6.883, 0.793], [3.81, 9.329, 2.575], [1.169, 0.773, 6.823], [7.131, 1.042, 9.681], [4.091, 4.867, 10.0], [6.943, 5.3, 2.427], [6.454, 2.477, 2.816], [8.79, 5.817, 7.021], [1.461, 4.25, 10.324], [4.276, 0.42, 8.145], [9.652, 9.822, 9.777], [4.795, 9.972, 5.06], [2.632, 2.969, 8.673], [10.013, 0.607, 3.656], [8.401, 0.74, 1.386], [10.515, 1.846, 9.231], [6.683, 1.357, 5.683], [5.729, 8.883, 8.532], [1.474, 6.728, 0.703]], "Sn": [[1.605, 7.404, 7.767], [9.139, 7.688, 6.146], [6.507, 1.649, 0.906], [2.949, 0.204, 1.568], [0.78, 1.447, 4.881], [3.709, 9.328, 8.649], [8.918, 6.277, 9.019], [3.028, 3.363, 3.494], [9.198, 3.962, 6.284], [7.63, 9.834, 9.125], [3.933, 4.56, 8.03], [10.638, 0.077, 8.277], [5.252, 8.771, 1.145], [3.106, 8.943, 4.62], [8.488, 0.411, 5.441], [3.099, 3.091, 0.154], [10.602, 4.993, 0.69]]}}, "structure_relaxed_by_dft": {"cubic_cell_side_angstrom": 10.654, "positions_angstrom": {"Al": [[1.456, 4.355, 6.043], [6.525, 4.036, 3.592], [7.813, 9.767, 1.908], [3.089, 6.396, 0.056], [4.191, 5.714, 5.026], [0.698, 3.386, 8.9], [6.546, 2.902, 6.503]], "In": [[6.126, 8.512, 4.39], [0.24, 8.478, 0.206], [10.433, 1.435, 1.667], [5.595, 0.837, 3.868], [3.151, 1.578, 7.08], [0.624, 6.236, 4.055], [8.527, 2.691, 9.62], [0.035, 9.281, 3.498], [8.463, 6.766, 2.382], [6.097, 5.308, 0.455], [6.224, 7.106, 7.624]], "O": [[1.627, 7.937, 3.693], [2.387, 2.8, 5.55], [9.665, 3.17, 0.883], [1.824, 10.468, 4.34], [3.707, 1.494, 3.155], [10.196, 5.475, 2.51], [1.022, 10.03, 1.548], [1.138, 2.599, 3.24], [9.793, 4.464, 9.339], [0.436, 7.148, 6.202], [2.252, 5.39, 7.309], [9.352, 8.74, 1.892], [4.39, 7.306, 4.409], [6.818, 3.434, 0.04], [6.863, 5.918, 9.228], [4.893, 3.073, 7.094], [3.772, 9.607, 0.031], [7.326, 3.971, 5.2], [9.381, 7.328, 4.181], [7.503, 10.132, 3.921], [10.645, 4.554, 5.039], [7.868, 3.186, 7.629], [8.289, 8.057, 8.118], [0.356, 3.63, 7.229], [3.181, 7.268, 9.116], [1.501, 9.388, 8.789], [4.463, 1.676, 0.509], [4.857, 5.784, 6.716], [6.75, 8.131, 2.463], [7.093, 9.01, 0.227], [2.497, 5.16, 4.676], [9.802, 9.53, 5.644], [3.011, 8.477, 6.727], [3.284, 4.278, 1.74], [7.123, 7.571, 5.829], [0.096, 7.104, 9.059], [8.623, 0.144, 7.531], [4.836, 4.272, 4.196], [1.823, 1.64, 0.706], [9.601, 2.055, 5.636], [9.066, 6.409, 0.347], [6.003, 10.573, 1.892], [4.653, 6.862, 0.806], [3.817, 9.322, 2.592], [1.167, 0.775, 6.811], [7.113, 1.036, 9.663], [4.093, 4.852, 9.981], [6.935, 5.29, 2.425], [6.448, 2.472, 2.812], [8.785, 5.806, 7.002], [1.462, 4.244, 10.297], [4.25, 0.434, 8.182], [9.628, 9.81, 9.762], [4.777, 9.979, 5.083], [2.629, 2.958, 8.648], [9.992, 0.605, 3.644], [8.388, 0.74, 1.379], [10.505, 1.835, 9.213], [6.673, 1.36, 5.672], [5.713, 8.876, 8.509], [1.466, 6.716, 0.709]], "Sn": [[1.601, 7.381, 7.767], [9.127, 7.677, 6.139], [6.5, 1.645, 0.904], [2.952, 0.208, 1.569], [0.777, 1.452, 4.87], [3.697, 9.309, 8.645], [8.891, 6.258, 9.0], [3.021, 3.366, 3.484], [9.185, 3.957, 6.268], [7.609, 9.813, 9.107], [3.925, 4.55, 8.014], [10.613, 0.072, 8.255], [5.241, 8.749, 1.154], [3.098, 8.937, 4.632], [8.472, 0.411, 5.433], [3.097, 3.075, 0.134], [10.576, 4.987, 0.676]]}}, "run_times": ["melt and quench on the learned potential PET-MAD-S 1.6 (with VASP's single points, to correct its pressure), 5 runs (96 to 104 atoms): 3,631 to 5,673 s each on 16 vCPUs (AMD EPYC).", "r²SCAN+rVV10 relaxation in VASP, 6 runs (96 to 104 atoms): 320 to 1,445 s each on 16 vCPUs (AMD EPYC, Intel Xeon).", "r²SCAN response to a field in VASP, 4 runs (96 to 104 atoms): 1,324 to 3,123 s each on 16 vCPUs (AMD EPYC, Intel Xeon).", "r²SCAN+rVV10 force constants in VASP, 4 runs (96 to 104 atoms): 913 to 1,111 s each on 16 vCPUs (AMD EPYC).", "r²SCAN+rVV10 elastic constants in VASP, 6 runs (96 to 104 atoms): 1,086 to 1,648 s each on 16 vCPUs (AMD EPYC, Intel Xeon).", "HSE06 levels in VASP, 4 runs (96 to 104 atoms): 162 to 426 s each on 16 vCPUs (AMD EPYC, Intel Xeon).", "r²SCAN optical spectrum in VASP, 4 runs (96 to 104 atoms): 1,733 to 3,113 s each on 16 vCPUs (AMD EPYC).", "melt and quench on the learned potential PET-MAD-S 1.6 (96 atoms): 4,404 s on 16 vCPUs (AMD EPYC)."]}